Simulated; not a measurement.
{"formula": "Mn2Pd5Sb", "space_group": "Pbam", "property": "Bader charges", "method": {"name": "r²SCAN, with Bader's analysis of the density", "program": "our DFT code", "known_error": "In our tests on over 100 crystals, our DFT code's and VASP's mean charges of an element differed by 0.01 e in the median, and by about 0.3 e at most, in perchlorates, where our DFT code's match a calculation with all the electrons."}, "notes": ["Sites are numbered by element in the order of the structure's list, and are given only where an element's atoms differ by 0.05 e or more.", "A Bader charge is not an oxidation state: in a salt it's usually smaller, and in an alloy it also counts how the atoms share the space.", "Our own script averages the atoms' charges, and gives any maximum of the density on a bond between two like atoms of a non-metal or metalloid to those atoms.", "Electrons between the atoms, as in an electride, count as an atom's unless the density has a maximum there.", "The values leave out spin–orbit coupling.", "The remaining notes are on the crystal's structure and ground state.", "r²SCAN can give a metal moments that are too large, or that the real one lacks, and can choose the wrong order."], "values": {"mean_charges_e": {"Mn": 0.94, "Pd": -0.46, "Sb": 0.4}, "charges_of_unlike_sites_e": {"Pd1": -0.46, "Pd2": -0.48, "Pd3": -0.43}, "mean_basin_volumes_Å3": {"Mn": 11.3, "Pd": 17.1, "Sb": 17.8}}, "structure": {"cell": {"a": 5.538, "b": 10.914, "c": 4.174}, "sites": [["Mn", "4g", 0.1843, 0.1418, 0], ["Pd", "2b", 0, 0, 0.5], ["Pd", "4g", 0.2045, 0.3867, 0], ["Pd", "4h", 0.0632, 0.7453, 0.5], ["Sb", "2d", 0, 0.5, 0.5]], "relaxed_in": "r²SCAN", "starting_structure": "a calculated one from the Alexandria database"}, "ground_state": {"method": "r²SCAN", "program": "our DFT code", "energy_above_hull_meV_per_atom": 18, "magnetic_order": "antiferromagnetic"}, "run_times": {"this_property": ["Our DFT code, r²SCAN single point with Bader charges (32 atoms, 180 k-points, spin-polarised): 5.2 min on 16 vCPUs (Intel Xeon)."]}}